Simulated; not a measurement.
{"formula": "BaEr2Se4", "space_group": "Pnma", "property": "phonon spectrum", "method": {"name": "harmonic phonons by finite displacements in r²SCAN+rVV10", "program": "Our DFT code for the forces and phonopy 4.13 for the interpolation, with our own scripts for the force constants and sums", "known_error": "In our tests of r²SCAN on insulators without moments, the highest optical frequency at Γ, without any longitudinal shift, was typically 1.3% from the measured one (91 crystals) and the entropy at 298 K 1.2% (62), with nine in ten within about 6 and 4%, but one soft polar mode was 30% too low."}, "notes": ["The force constants are from frozen waves at 8 distinct wavevectors, on a superlattice that is at least 8 Å across.", "The LO–TO splitting is from Born charges and ε∞ found by perturbation theory in our DFT code with r²SCAN.", "The optical frequencies at Γ are without the shift of the longitudinal modes.", "On a superlattice under 10 Å across the displacements may be off by 5% or more, since it has few of the long waves on which they rest.", "The sums over the modes are given whether or not the crystal survives to each temperature, and leave out anharmonicity and thermal expansion.", "The sums also lack the part of the 4f electrons that are held in the core.", "An instability between the calculated wavevectors could be missed, as could a weak one to a uniform strain.", "The Debye temperature is that of a Debye spectrum with the same mean frequency, and can lie far from the usual one, which rests on the sound waves.", "The dispersion's lines are in the reciprocal axes of the conventional cell, and run from Γ up to the wave that doubles the primitive cell. A point with * is interpolated, which is least sure for the lowest branches, and can make a real mode imaginary. At ζ = 0 the longitudinal modes have their shift for that direction. On a superlattice under 10 Å across, a low mode with * can be off by half or more, as one was in our test of HfVGe.", "Wavevectors q are in the reciprocal axes of the conventional cell.", "Our tests of these vibrations against measurement had no crystal with a partly filled 4f shell in the core.", "The remaining notes are on the crystal's structure and ground state.", "Er is calculated as trivalent, with its 4f electrons held in the core, so their moment and levels are left out. Its PAW file is pslibrary's, regenerated with an added f projector that was set by agreement with VASP.", "The gap in r²SCAN+rVV10 is typically 20 to 30% too narrow, by our tests."], "values": {"has_imaginary_modes": false, "highest_frequency_cm-1": 221, "optical_frequencies_at_gamma_cm-1": [37, 40, 41, 45, 45, 48, 48, 52, 57, 57, 57, 60, 62, 63, 66, 70, 72, 73, 74, 76, 78, 80, 83, 93, 95, 96, 98, 100, 101, 103, 104, 107, 110, 114, 114, 115, 117, 120, 124, 131, 131, 131, 132, 133, 133, 135, 138, 138, 139, 139, 140, 142, 143, 143, 144, 144, 145, 145, 145, 147, 148, 149, 150, 156, 157, 162, 164, 167, 169, 170, 179, 181, 182, 187, 189, 193, 195, 203, 203, 206, 211], "highest_longitudinal_frequency_at_gamma_cm-1": 221, "frequencies_at_zone_boundary_cm-1": {"q = (0, 0, 1/2)": [22, 22, 26, 26, 43, 43, 47, 47, 49, 49, 51, 51, 56, 56, 58, 58, 59, 59, 72, 72, 75, 75, 77, 77, 83, 83, 92, 92, 97, 97, 99, 99, 107, 107, 109, 109, 116, 116, 118, 118, 125, 125, 131, 131, 132, 132, 133, 133, 137, 137, 138, 138, 139, 139, 143, 143, 143, 143, 145, 145, 145, 145, 148, 148, 150, 150, 161, 161, 166, 166, 168, 168, 178, 178, 187, 187, 189, 189, 197, 197, 203, 203, 217, 217], "q = (1/2, 0, 0)": [25, 25, 28, 28, 44, 44, 47, 47, 47, 47, 51, 51, 52, 52, 60, 60, 66, 66, 72, 72, 74, 74, 76, 76, 84, 84, 90, 90, 93, 93, 97, 97, 100, 100, 113, 113, 116, 116, 118, 118, 127, 127, 131, 131, 132, 132, 133, 133, 134, 134, 137, 137, 139, 139, 142, 142, 146, 146, 146, 146, 147, 147, 149, 149, 152, 152, 163, 163, 164, 164, 167, 167, 176, 176, 181, 181, 195, 195, 197, 197, 205, 205, 209, 209], "q = (1/2, 0, 1/2)": [33, 33, 35, 35, 35, 35, 37, 37, 56, 56, 58, 58, 59, 59, 59, 59, 60, 60, 68, 68, 74, 74, 76, 76, 78, 78, 82, 82, 97, 97, 97, 97, 109, 109, 112, 112, 117, 117, 118, 118, 128, 128, 131, 131, 131, 131, 132, 132, 134, 134, 138, 138, 139, 139, 142, 142, 146, 146, 146, 146, 146, 146, 148, 148, 158, 158, 158, 158, 165, 165, 166, 166, 176, 176, 180, 180, 194, 194, 196, 196, 208, 208, 211, 211], "q = (1/2, 1/2, 0)": [62, 62, 62, 62, 68, 68, 68, 68, 72, 72, 72, 72, 75, 75, 75, 75, 77, 77, 77, 77, 84, 84, 84, 84, 91, 91, 91, 91, 100, 100, 100, 100, 111, 111, 111, 111, 117, 117, 117, 117, 129, 129, 129, 129, 139, 139, 139, 139, 143, 143, 143, 143, 150, 150, 150, 150, 153, 153, 153, 153, 156, 156, 156, 156, 160, 160, 160, 160, 165, 165, 165, 165, 174, 174, 174, 174, 176, 176, 176, 176, 188, 188, 188, 188], "q = (0, 1/2, 0)": [63, 63, 64, 64, 67, 67, 68, 68, 69, 69, 70, 70, 74, 74, 76, 76, 77, 77, 77, 77, 82, 82, 87, 87, 87, 87, 98, 98, 100, 100, 101, 101, 107, 107, 111, 111, 115, 115, 120, 120, 126, 126, 129, 129, 141, 141, 141, 141, 144, 144, 147, 147, 149, 149, 149, 149, 150, 150, 154, 154, 154, 154, 156, 156, 158, 158, 159, 159, 166, 166, 168, 168, 173, 173, 174, 174, 175, 175, 176, 176, 188, 188, 189, 189], "q = (1/2, 1/2, 1/2)": [64, 64, 64, 64, 68, 68, 68, 68, 70, 70, 70, 70, 74, 74, 74, 74, 78, 78, 78, 78, 82, 82, 82, 82, 94, 94, 94, 94, 101, 101, 101, 101, 110, 110, 110, 110, 117, 117, 117, 117, 129, 129, 129, 129, 138, 138, 138, 138, 144, 144, 144, 144, 150, 150, 150, 150, 152, 152, 152, 152, 157, 157, 157, 157, 159, 159, 159, 159, 166, 166, 166, 166, 172, 172, 172, 172, 178, 178, 178, 178, 188, 188, 188, 188], "q = (0, 1/2, 1/2)": [65, 65, 66, 66, 66, 66, 67, 67, 70, 70, 71, 71, 72, 72, 72, 72, 77, 77, 79, 79, 80, 80, 85, 85, 88, 88, 100, 100, 100, 100, 103, 103, 104, 104, 111, 111, 116, 116, 119, 119, 124, 124, 132, 132, 141, 141, 142, 142, 145, 145, 145, 145, 149, 149, 150, 150, 151, 151, 153, 153, 154, 154, 154, 154, 160, 160, 161, 161, 165, 165, 167, 167, 171, 171, 173, 173, 176, 176, 177, 177, 188, 188, 189, 189]}, "dispersion_cm-1": {"(ζ, 0, 0)": {"ζ = 0": [0, 0, 0, 37, 40, 41, 45, 45, 48, 49, 52, 57, 57, 57, 60, 62, 63, 66, 70, 72, 73, 74, 76, 78, 80, 83, 93, 95, 96, 98, 100, 101, 104, 107, 110, 110, 114, 114, 117, 117, 120, 124, 131, 131, 131, 132, 133, 133, 135, 138, 138, 139, 139, 140, 143, 143, 144, 144, 145, 145, 145, 147, 148, 149, 149, 150, 157, 160, 162, 167, 169, 170, 178, 181, 182, 187, 189, 193, 195, 202, 203, 206, 209, 211], "ζ = 1/4*": [13, 14, 25, 35, 38, 42, 44, 44, 47, 49, 50, 55, 56, 59, 61, 62, 65, 68, 70, 71, 73, 74, 76, 78, 80, 84, 89, 92, 95, 97, 98, 101, 102, 104, 108, 113, 114, 115, 117, 121, 123, 125, 131, 131, 131, 132, 133, 133, 134, 136, 138, 138, 139, 140, 142, 142, 145, 145, 145, 146, 147, 147, 148, 149, 150, 151, 157, 162, 163, 166, 168, 169, 176, 179, 182, 182, 193, 194, 195, 200, 204, 206, 208, 210], "ζ = 1/2": [25, 25, 28, 28, 44, 44, 47, 47, 47, 47, 51, 51, 52, 52, 60, 60, 66, 66, 72, 72, 74, 74, 76, 76, 84, 84, 90, 90, 93, 93, 97, 97, 100, 100, 113, 113, 116, 116, 118, 118, 127, 127, 131, 131, 132, 132, 133, 133, 134, 134, 137, 137, 139, 139, 142, 142, 146, 146, 146, 146, 147, 147, 149, 149, 152, 152, 163, 163, 164, 164, 167, 167, 176, 176, 181, 181, 195, 195, 197, 197, 205, 205, 209, 209]}, "(0, ζ, 0)": {"ζ = 0": [0, 0, 0, 37, 40, 41, 45, 45, 48, 48, 52, 57, 57, 57, 60, 62, 63, 66, 70, 72, 73, 74, 76, 79, 80, 83, 93, 95, 96, 98, 100, 101, 103, 104, 107, 110, 114, 114, 115, 117, 120, 124, 131, 131, 132, 132, 133, 135, 136, 138, 138, 139, 140, 142, 143, 143, 144, 144, 145, 145, 145, 147, 148, 149, 150, 157, 157, 162, 164, 167, 169, 170, 179, 181, 182, 187, 189, 193, 195, 203, 203, 206, 208, 211], "ζ = 1/4*": [42, 45, 51, 53, 55, 57, 59, 61, 61, 66, 66, 67, 67, 70, 73, 74, 79, 80, 80, 82, 86, 86, 89, 92, 92, 94, 98, 99, 100, 100, 101, 103, 103, 104, 106, 107, 108, 109, 109, 115, 116, 120, 122, 124, 133, 135, 135, 136, 139, 142, 143, 144, 144, 145, 146, 146, 148, 149, 150, 150, 153, 154, 155, 156, 158, 159, 160, 162, 166, 166, 167, 170, 171, 173, 178, 179, 179, 181, 182, 190, 191, 192, 194, 200], "ζ = 1/2": [63, 63, 64, 64, 67, 67, 68, 68, 69, 69, 70, 70, 74, 74, 76, 76, 77, 77, 77, 77, 82, 82, 87, 87, 87, 87, 98, 98, 100, 100, 101, 101, 107, 107, 111, 111, 115, 115, 120, 120, 126, 126, 129, 129, 141, 141, 141, 141, 144, 144, 147, 147, 149, 149, 149, 149, 150, 150, 154, 154, 154, 154, 156, 156, 158, 158, 159, 159, 166, 166, 168, 168, 173, 173, 174, 174, 175, 175, 176, 176, 188, 188, 189, 189]}, "(0, 0, ζ)": {"ζ = 0": [0, 0, 0, 37, 40, 41, 45, 45, 48, 48, 52, 57, 57, 57, 60, 62, 63, 66, 70, 72, 73, 74, 76, 78, 81, 83, 93, 95, 96, 98, 101, 102, 103, 104, 107, 110, 114, 115, 115, 117, 120, 131, 131, 131, 132, 133, 133, 135, 135, 138, 138, 139, 139, 140, 142, 143, 143, 144, 144, 145, 145, 146, 147, 148, 149, 150, 157, 162, 164, 167, 169, 170, 179, 181, 182, 187, 189, 193, 195, 195, 203, 206, 211, 221], "ζ = 1/4*": [11, 13, 22, 31, 36, 44, 45, 48, 48, 50, 52, 57, 58, 58, 58, 60, 60, 63, 68, 72, 73, 74, 76, 78, 82, 85, 91, 94, 95, 98, 100, 101, 105, 106, 106, 111, 113, 116, 117, 118, 121, 131, 131, 131, 131, 132, 133, 133, 137, 137, 138, 139, 139, 140, 142, 143, 143, 144, 144, 144, 145, 145, 147, 148, 149, 150, 159, 161, 164, 167, 169, 169, 178, 179, 185, 187, 189, 191, 195, 198, 201, 205, 213, 220], "ζ = 1/2": [22, 22, 26, 26, 43, 43, 47, 47, 49, 49, 51, 51, 56, 56, 58, 58, 59, 59, 72, 72, 75, 75, 77, 77, 83, 83, 92, 92, 97, 97, 99, 99, 107, 107, 109, 109, 116, 116, 118, 118, 125, 125, 131, 131, 132, 132, 133, 133, 137, 137, 138, 138, 139, 139, 143, 143, 143, 143, 145, 145, 145, 145, 148, 148, 150, 150, 161, 161, 166, 166, 168, 168, 178, 178, 187, 187, 189, 189, 197, 197, 203, 203, 217, 217]}}, "density_of_states": {"bin_width_cm-1": 20, "percent_of_modes": [0, 2, 7, 16, 11, 13, 10, 20, 13, 7, 1]}, "mean_frequency_cm-1": 121, "mean_frequency_by_element_cm-1": {"Ba": 90, "Er": 102, "Se": 138}, "debye_temperature_of_the_mean_frequency_K": 232, "widest_gap_cm-1": 0, "zero_point_energy_meV_per_atom": 22.5, "vibrational_free_energy_meV_per_atom": {"50 K": 22, "100 K": 16, "200 K": -10, "298 K": -47, "600 K": -204, "1000 K": -473}, "vibrational_entropy_J_per_K_mol_atoms": {"50 K": 5.7, "100 K": 16.3, "200 K": 31.3, "298 K": 40.8, "600 K": 57.9, "1000 K": 70.6}, "isochoric_heat_capacity_J_per_K_mol_atoms": {"50 K": 10.8, "100 K": 19.2, "200 K": 23.3, "298 K": 24.2, "600 K": 24.7, "1000 K": 24.9}, "isochoric_specific_heat_at_298_K_J_per_g_K": 0.215, "mean_on_site_force_constant_N_per_m": {"Ba": 72, "Er": 122, "Se": 96}, "rms_displacement_along_one_axis_at_298_K_Å": {"Ba": 0.096, "Er": 0.089, "Se": 0.091}, "rms_displacement_along_one_axis_at_0_K_Å": {"Ba": 0.039, "Er": 0.035, "Se": 0.042}, "rms_displacement_by_axis_at_298_K_Å": {"Ba": {"a": 0.098, "b": 0.089, "c": 0.101}, "Er": {"a": 0.093, "b": 0.085, "c": 0.088}, "Se": {"a": 0.093, "b": 0.087, "c": 0.094}}}, "structure": {"cell": {"a": 12.664, "b": 4.136, "c": 14.964}, "sites": [["Ba", "4c", 0.2403, 0.25, 0.1653], ["Er", "4c", 0.0633, 0.25, 0.3914], ["Er", "4c", 0.0796, 0.25, 0.9006], ["Se", "4c", 0.0855, 0.25, 0.5766], ["Se", "4c", 0.294, 0.25, 0.8398], ["Se", "4c", 0.3749, 0.25, 0.5252], ["Se", "4c", 0.4754, 0.25, 0.2832]], "relaxed_in": "r²SCAN+rVV10", "starting_structure": "a measured one from the Crystallography Open Database"}, "ground_state": {"method": "r²SCAN+rVV10", "program": "our DFT code", "energy_above_hull_meV_per_atom": 0, "magnetic_order_without_4f_moments": "none"}, "notes_on_the_results": {"notes": ["The zone's boundary is listed only where a wave doubles the cell. The softest mode there has 44% of its kinetic energy on Er, 39% on Se and 17% on Ba, and moves the atoms mostly along a.", "The spectrum has no gap wider than 6 cm⁻¹."]}, "run_times": {"this_property": ["Our DFT code, r²SCAN+rVV10 single point, 115 runs: from 25 s (28 atoms, 32 k-points) to 5.8 min (56 atoms, 16 k-points) on 16 vCPUs, summing to 4.5 h.", "Our DFT code, r²SCAN DFPT permittivity and Born charges with their ground state (28 atoms, 24 k-points, 128-point k-mesh for the field's response in a reduced basis): 32 min on 16 vCPUs (Intel Xeon).", "phonopy, phonon spectrum and thermal properties from given force constants (28 atoms): 4 s on 4 vCPUs (AMD EPYC).", "phonopy, phonon density of states from given force constants (28 atoms): 2 s on 4 vCPUs (AMD EPYC).", "phonopy, phonon dispersion from given force constants (28 atoms): 2 s on 4 vCPUs (AMD EPYC).", "Together these used 81 vCPU-hours."]}}